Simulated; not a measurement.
{"material": "amorphous SiO₂/largely crystalline HfO₂ with an oxide layer of Pa, at 3.6×10¹⁴ cations/cm²", "family": "thinner and thicker dipole layers between amorphous silica and largely crystalline hafnia", "design": {"dopant": "Pa", "codopant": null, "share": 50, "cations": 4}, "added_cations_1e14_per_cm2": {"Pa": 3.63}, "method": "Learned potentials made this structure. NEP89 quenched the two films, and PET-MAD relaxed them, and then, with every mass set to 25 u, melted the middle of the stack at 5000 K, held it at 3200 K for 4.5 ps, cooled it to 1400 K in 9 ps and then to 100 K, and relaxed it. r²SCAN at 500 eV (PAW, Γ point, dipole correction) then relaxed it for up to 12 steps, towards 0.12 eV/Å. Atoms tagged 0 stayed where the potentials put them, and those tagged 2 moved as one body. The undoped stacks' and crystalline oxides' values were calculated beforehand in the DFT code, with the same PAW files. A threshold shift is the vacuum step of a blank, which is the same stack with a layer of HfO₂, less this stack's. The blank's layer has as many cations as this one. What HSE06 adds to the blank is taken from a blank with eight. No cell was tested for whether bonds still join the silica to the hafnia.", "check_against_measurements": "At this dose the method failed its check. With La, Al and Y, mean shifts from the blank were 0.165 V off, where predicting no shift gives 0.166, though the three came out in the measured order. From the stack with no layer, which wasn't the check's zero, they were 0.05 V off. The measured values were interpolated or scaled from other doses, and the other elements and quantities are unchecked at this one. No measured shift was compared for Pa.", "limits": "There is no silicon channel, gate metal or fixed charge, and the layer was put at the interface by hand. The potentials have no explicit long-range electrostatics. PET-MAD's energies favour large dipoles more than r²SCAN's do, so it probably exaggerates differences between layers. The slab's free faces can set its gap. The melt's height is fixed by an assumed volume for each oxide, which the added thickness mostly repeats.", "note": "This is one small glass. Its step scatters from glass to glass by 0.6 to 1.2 V, depending on the layer, so only the mean of many is a prediction. A state's shares are as the DFT code divides it among the atoms, and another division would give other shares.", "zero_of_the_shifts": "The blank only adds HfO₂ to HfO₂, which should shift nothing, yet its vacuum step lies 0.21 ± 0.05 V from that of the stack with no layer, for an unknown cause. So the zero of these shifts is unsure by about that much, and those from the blank were mostly more negative than the measured ones.", "threshold_shift_of_all_cells_V": {"mean": -0.233, "standard_error": 0.067, "cells": 126, "mean_from_the_stack_with_no_layer": -0.027}, "r2SCAN": {"vacuum_step_hafnia_less_silica_eV": -0.005, "slab_gap_eV": 2.193, "highest_filled_state_shares": {"O": 0.95, "Si": 0.0, "Hf": 0.05, "Pa": 0.0}, "lowest_empty_state_shares": {"O": 0.09, "Si": 0.0, "Hf": 0.01, "Pa": 0.9}, "threshold_shift_V": -1.383, "largest_force_left_eV_per_angstrom": 0.1, "dopants": {"Pa": {"effective_coordination_number": 5.17, "oxygen_bond_angstrom": 2.182, "share_of_its_oxygens_on_Si": 0.25, "share_of_its_oxygens_on_Hf": 0.7}}, "Si_O_Si_bridges": 43, "oxygens_on_one_Si": 10, "O_O_bonds": 0}, "structure_from_the_learned_potentials": {"cell_angstrom": [10.5, 10.5, 28.0], "elements": "O O Si O Si O O O O O Si Si O O O O O O O Si O O Si O O O O O Si O O O O Si O Si O Si O O Si O O O Si O O O Si O Si Si Si Si Si O O O O O O O O O Si Si Si Si O Si O Si O O O Hf O O O O O O O Hf Hf O O O O O Hf Hf O O O O O O Hf Hf O O Hf O Hf O O Hf Hf O Hf Hf O O Hf O Hf O O Hf O O O O O O Hf O Hf O O Hf O O O Hf O Hf Hf O O Hf Hf O Pa Pa O Pa Pa O O O O O O O O O", "tags": "11101100100001111100010011001010101110101001101101000000001100000111111121221212111222211121221111211111122112211222122221212222112211121122211211111111111111", "positions_angstrom": [[1.577, 3.591, 11.498], [10.464, 4.84, 9.707], [2.352, 0.31, 9.411], [2.556, 7.418, 8.648], [0.702, 2.259, 11.082], [7.93, 1.158, 12.987], [2.048, 0.667, 7.821], [3.734, 3.728, 5.888], [1.418, 9.567, 9.788], [0.396, 8.59, 7.604], [4.088, 7.032, 8.298], [5.14, 9.681, 6.769], [4.251, 5.845, 7.21], [3.646, 0.576, 12.683], [4.741, 8.657, 12.034], [5.832, 2.824, 12.496], [0.149, 7.409, 9.887], [1.764, 6.073, 11.388], [7.866, 5.01, 7.499], [4.957, 4.532, 6.572], [5.914, 10.472, 7.97], [8.233, 0.043, 9.264], [1.022, 4.642, 8.461], [4.654, 8.32, 7.508], [7.629, 2.21, 10.727], [6.587, 8.696, 10.139], [7.579, 8.41, 7.799], [7.849, 2.363, 8.238], [9.22, 2.057, 13.464], [9.134, 9.117, 5.727], [10.493, 1.78, 12.468], [1.551, 3.405, 7.55], [6.705, 4.528, 9.806], [1.189, 8.236, 8.952], [5.386, 5.586, 16.852], [0.179, 6.099, 10.829], [7.327, 8.397, 12.813], [7.139, 3.821, 8.318], [6.175, 2.516, 15.307], [9.204, 5.132, 5.356], [2.574, 4.745, 10.873], [6.347, 9.361, 5.693], [3.873, 10.435, 6.096], [2.455, 4.802, 9.259], [6.304, 8.055, 11.608], [7.524, 7.031, 5.612], [4.195, 4.683, 11.141], [1.925, 1.478, 10.399], [2.306, 0.413, 6.238], [3.819, 10.359, 10.015], [7.704, 5.474, 5.95], [7.001, 9.549, 8.794], [0.225, 5.644, 5.743], [2.143, 3.384, 6.008], [7.676, 8.526, 6.174], [5.615, 3.677, 7.789], [6.231, 4.824, 5.544], [2.024, 1.841, 5.504], [4.926, 6.591, 9.558], [10.039, 2.06, 9.906], [0.423, 7.21, 5.287], [0.58, 5.734, 7.337], [1.295, 9.807, 5.572], [1.266, 4.502, 5.179], [0.193, 8.676, 6.012], [6.348, 6.294, 15.726], [5.543, 5.43, 10.503], [8.514, 1.612, 9.536], [9.605, 6.069, 12.024], [6.774, 1.652, 11.953], [5.929, 0.388, 11.444], [4.431, 10.288, 11.542], [9.163, 6.882, 20.987], [0.179, 10.04, 16.753], [7.413, 9.634, 22.76], [5.666, 8.345, 22.38], [4.03, 0.316, 19.215], [2.168, 4.362, 20.797], [9.647, 7.965, 17.942], [3.917, 1.952, 22.819], [2.582, 5.021, 17.039], [0.766, 3.425, 15.392], [6.596, 2.807, 18.167], [9.17, 3.103, 22.385], [0.415, 0.518, 21.286], [5.671, 4.353, 20.8], [0.419, 1.952, 22.814], [7.498, 9.777, 16.839], [0.434, 0.138, 19.202], [3.955, 3.228, 18.767], [9.164, 8.346, 22.379], [0.338, 1.771, 16.331], [3.911, 9.636, 22.755], [7.415, 7.194, 22.807], [0.371, 5.364, 19.006], [2.543, 6.976, 15.531], [3.84, 5.782, 19.135], [2.194, 8.375, 17.707], [7.415, 5.762, 21.28], [2.287, 4.696, 15.097], [7.426, 0.13, 19.2], [3.152, 9.289, 14.572], [5.714, 9.924, 18.417], [9.709, 8.263, 14.748], [0.513, 8.041, 16.358], [3.912, 7.196, 22.806], [3.915, 4.391, 22.752], [2.164, 4.026, 18.729], [3.794, 7.529, 14.035], [0.411, 9.637, 22.751], [3.914, 5.765, 21.28], [9.173, 10.014, 18.381], [7.404, 5.605, 19.047], [7.419, 1.95, 22.821], [3.916, 0.518, 21.292], [0.417, 4.392, 22.748], [5.596, 4.374, 18.717], [5.669, 9.604, 20.802], [2.166, 6.884, 20.982], [5.67, 3.1, 22.387], [2.168, 1.632, 20.998], [5.438, 7.547, 15.113], [5.665, 6.878, 20.99], [8.592, 4.323, 16.733], [2.163, 9.608, 20.797], [9.168, 4.357, 20.797], [2.168, 3.104, 22.383], [5.668, 1.629, 21.005], [3.655, 6.898, 17.497], [0.916, 5.606, 13.883], [9.166, 1.632, 21.001], [7.417, 0.515, 21.294], [9.162, 1.473, 17.54], [1.335, 2.338, 18.07], [5.087, 8.135, 18.055], [2.164, 8.348, 22.376], [2.176, 0.909, 16.048], [7.719, 2.583, 16.641], [0.414, 5.767, 21.275], [7.42, 4.39, 22.755], [9.159, 9.607, 20.8], [9.181, 5.847, 18.039], [5.319, 3.831, 14.074], [0.416, 7.196, 22.802], [2.27, 0.067, 18.146], [7.683, 9.154, 14.84], [3.56, 3.059, 14.743], [4.067, 0.686, 14.876], [9.466, 5.635, 14.205], [8.923, 3.643, 13.563], [10.334, 6.141, 16.235], [5.974, 10.208, 14.439], [3.926, 5.457, 13.915], [4.606, 0.167, 16.845], [7.73, 7.024, 16.061], [6.725, 5.251, 14.539], [6.184, 6.413, 11.655], [9.307, 1.455, 14.969]]}, "structure_after_r2SCAN": {"cell_angstrom": [10.5, 10.5, 28.0], "elements": "O O Si O Si O O O O O Si Si O O O O O O O Si O O Si O O O O O Si O O O O Si O Si O Si O O Si O O O Si O O O Si O Si Si Si Si Si O O O O O O O O O Si Si Si Si O Si O Si O O O Hf O O O O O O O Hf Hf O O O O O Hf Hf O O O O O O Hf Hf O O Hf O Hf O O Hf Hf O Hf Hf O O Hf O Hf O O Hf O O O O O O Hf O Hf O O Hf O O O Hf O Hf Hf O O Hf Hf O Pa Pa O Pa Pa O O O O O O O O O", "tags": "11101100100001111100010011001010101110101001101101000000001100000111111121221212111222211121221111211111122112211222122221212222112211121122211211111111111111", "positions_angstrom": [[1.628, 3.575, 11.43], [10.48, 4.823, 9.709], [2.404, 0.276, 9.383], [2.556, 7.418, 8.648], [0.792, 2.244, 10.946], [8.026, 1.014, 12.906], [2.048, 0.667, 7.821], [3.734, 3.728, 5.888], [1.434, 9.569, 9.788], [0.396, 8.59, 7.604], [4.088, 7.032, 8.298], [5.14, 9.681, 6.769], [4.251, 5.845, 7.21], [3.807, 0.644, 12.558], [4.834, 8.691, 11.97], [5.964, 2.777, 12.44], [0.159, 7.398, 9.893], [1.811, 6.073, 11.335], [7.866, 5.01, 7.499], [4.957, 4.532, 6.572], [5.914, 10.472, 7.97], [8.254, 0.042, 9.234], [1.022, 4.642, 8.461], [4.654, 8.32, 7.508], [7.855, 2.23, 10.747], [6.618, 8.658, 10.097], [7.579, 8.41, 7.799], [7.849, 2.363, 8.238], [9.35, 1.906, 13.341], [9.134, 9.117, 5.727], [10.566, 1.698, 12.285], [1.551, 3.405, 7.55], [6.727, 4.513, 9.805], [1.189, 8.236, 8.952], [5.702, 5.657, 16.7], [0.198, 6.083, 10.839], [7.44, 8.426, 12.719], [7.139, 3.821, 8.318], [6.309, 2.598, 15.203], [9.204, 5.132, 5.356], [2.612, 4.746, 10.827], [6.347, 9.361, 5.693], [3.873, 10.435, 6.096], [2.478, 4.813, 9.218], [6.385, 8.047, 11.577], [7.524, 7.031, 5.612], [4.233, 4.654, 11.106], [2.062, 1.491, 10.338], [2.306, 0.413, 6.238], [3.874, 10.288, 9.93], [7.704, 5.474, 5.95], [7.001, 9.549, 8.794], [0.225, 5.644, 5.743], [2.143, 3.384, 6.008], [7.676, 8.526, 6.174], [5.615, 3.677, 7.789], [6.231, 4.824, 5.544], [2.024, 1.841, 5.504], [4.938, 6.582, 9.545], [10.168, 2.025, 9.728], [0.423, 7.21, 5.287], [0.58, 5.734, 7.337], [1.295, 9.807, 5.572], [1.266, 4.502, 5.179], [0.193, 8.676, 6.012], [6.523, 6.413, 15.496], [5.567, 5.428, 10.481], [8.606, 1.603, 9.475], [9.645, 5.978, 12.04], [6.899, 1.618, 11.872], [6.036, 0.421, 11.235], [4.543, 10.309, 11.429], [9.449, 7.029, 20.776], [0.535, 10.15, 16.685], [7.699, 9.782, 22.549], [5.952, 8.493, 22.169], [4.306, 0.459, 19.022], [2.453, 4.509, 20.586], [9.882, 8.082, 17.794], [4.203, 2.099, 22.608], [2.855, 5.127, 16.82], [0.781, 3.545, 15.196], [6.921, 2.972, 18.015], [9.455, 3.25, 22.174], [0.701, 0.665, 21.075], [5.957, 4.501, 20.589], [0.705, 2.099, 22.602], [7.752, 9.902, 16.672], [0.684, 0.309, 19.023], [4.261, 3.37, 18.549], [9.45, 8.494, 22.168], [0.587, 1.832, 16.159], [4.196, 9.783, 22.543], [7.7, 7.341, 22.596], [0.679, 5.501, 18.803], [2.567, 7.085, 15.318], [4.112, 5.93, 18.906], [2.49, 8.476, 17.508], [7.701, 5.91, 21.069], [2.419, 4.766, 14.927], [7.691, 0.281, 18.993], [3.298, 9.39, 14.403], [5.973, 10.007, 18.256], [9.984, 8.599, 14.653], [0.78, 8.159, 16.157], [4.198, 7.343, 22.595], [4.201, 4.538, 22.541], [2.474, 4.123, 18.531], [3.861, 7.609, 13.876], [0.696, 9.784, 22.54], [4.199, 5.912, 21.069], [9.433, 10.128, 18.234], [7.689, 5.752, 18.844], [7.705, 2.097, 22.61], [4.202, 0.665, 21.081], [0.703, 4.54, 22.537], [5.88, 4.54, 18.53], [5.955, 9.752, 20.591], [2.452, 7.032, 20.771], [5.955, 3.247, 22.176], [2.454, 1.779, 20.787], [5.39, 7.552, 15.087], [5.951, 7.025, 20.779], [8.78, 4.487, 16.42], [2.448, 9.755, 20.585], [9.453, 4.504, 20.586], [2.454, 3.251, 22.172], [5.954, 1.776, 20.794], [3.96, 7.022, 17.257], [0.996, 5.633, 13.77], [9.452, 1.78, 20.79], [7.702, 0.662, 21.082], [9.413, 1.625, 17.317], [1.636, 2.434, 17.85], [5.386, 8.205, 17.928], [2.45, 8.495, 22.165], [2.435, 0.999, 15.883], [7.925, 2.71, 16.46], [0.7, 5.914, 21.064], [7.706, 4.538, 22.544], [9.445, 9.755, 20.589], [9.487, 6.006, 17.919], [5.445, 3.893, 13.949], [0.701, 7.344, 22.591], [2.528, 0.128, 18.008], [8.009, 9.383, 14.641], [3.683, 3.116, 14.573], [4.265, 0.75, 14.748], [9.598, 5.421, 14.253], [8.968, 3.457, 13.565], [10.522, 6.272, 16.095], [6.154, 10.258, 14.353], [4.028, 5.529, 13.782], [4.731, 0.126, 16.696], [7.914, 7.202, 15.632], [6.854, 5.316, 14.342], [6.203, 6.413, 11.628], [9.618, 1.194, 14.762]]}, "run_times": ["melt and quench of 2 cells with the learned potential PET-MAD, 64 runs (158 atoms): 2,570 to 5,644 s each on 4 vCPUs (AMD EPYC, Intel Xeon).", "r²SCAN relaxation, 128 runs (158 atoms): 248 to 4,506 s each on 16 vCPUs (AMD EPYC, Intel Xeon).", "HSE06 single point, 4 runs (158 atoms): 393 to 903 s each on 16 vCPUs (AMD EPYC, Intel Xeon)."]}